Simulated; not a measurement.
{"formula": "CaMg4Zn", "space_group": "Pmma", "property": "Bader charges", "method": {"name": "r²SCAN, with Bader's analysis of the density", "program": "our DFT code", "known_error": "In our tests on over 100 crystals, our DFT code's and VASP's mean charges of an element differed by 0.01 e in the median, and by about 0.3 e at most, in perchlorates, where our DFT code's match a calculation with all the electrons."}, "notes": ["Sites are numbered by element in the order of the structure's list, and are given only where an element's atoms differ by 0.05 e or more.", "A Bader charge is not an oxidation state: in a salt it's usually smaller, and in an alloy it also counts how the atoms share the space.", "Our own script averages the atoms' charges, and gives any maximum of the density on a bond between two like atoms of a non-metal or metalloid to those atoms.", "Electrons between the atoms, as in an electride, count as an atom's unless the density has a maximum there."], "values": {"mean_charges_e": {"Ca": 1.29, "Mg": 0.61, "Zn": -3.74}, "charges_of_unlike_sites_e": {"Mg1": 1.05, "Mg2": 0.32, "Mg3": 0.54}, "mean_basin_volumes_Å3": {"Ca": 17.5, "Mg": 18.4, "Zn": 53.1}}, "structure": {"cell": {"a": 8.542, "b": 4.372, "c": 7.713}, "sites": [["Ca", "2e", 0.25, 0, 0.3933], ["Mg", "2a", 0, 0, 0], ["Mg", "2f", 0.25, 0.5, 0.0455], ["Mg", "4j", 0.062, 0.5, 0.6968], ["Zn", "2e", 0.25, 0, 0.7893]], "relaxed_in": "r²SCAN", "starting_structure": "a calculated one from the Alexandria database"}, "ground_state": {"method": "r²SCAN", "program": "our DFT code", "energy_above_hull_meV_per_atom": 12, "magnetic_order": "none"}, "run_times": {"this_property": ["Our DFT code, r²SCAN single point with Bader charges (12 atoms, 320 k-points): 14 s on 16 vCPUs (AMD EPYC)."]}}